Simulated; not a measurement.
{"formula": "Ca2Ir3O8", "space_group": "C2/m", "property": "band gap and magnetic moments under pressure", "method": {"name": "r²SCAN, from cells of slightly less and more volume with the shape and atoms relaxed, at 0 K", "program": "The DFT code (and the DFT code for the ground state's spin–orbit coupling)", "known_error": "In our tests of r²SCAN on nine mostly stiff crystals without moments, the gap's dE/d ln V was on average 1.0 eV from the measured one and its dE/dP 7 meV per GPa, though a soft crystal's error per GPa can be many times that, and those tests say nothing of a magnet's slopes."}, "notes": ["The slopes leave out spin–orbit coupling, which can change them.", "The remaining notes are on the crystal's structure and ground state.", "The magnetic orders were compared without spin–orbit coupling, which is strong on Ir, and can change which is lowest.", "r²SCAN can choose the wrong magnetic order, or give one to a crystal that really has none."], "caution": "Some of these results are doubtful; see the notes after them.", "values": {"gap_slope_with_pressure_meV_per_GPa": -5.9, "gap_slope_with_log_volume_eV": 0.78, "least_direct_gap_slope_with_log_volume_eV": 0.89, "log_moment_slope_with_log_volume": 0.5, "hydrostatic_bulk_modulus_GPa": 133}, "structure": {"cell": {"a": 10.878, "b": 6.293, "c": 5.288, "beta": 111.01}, "sites": [["Ca", "4i", 0.2787, 0, 0.8392], ["Ir", "2a", 0, 0, 0], ["Ir", "4h", 0, 0.2556, 0.5], ["O", "4i", 0.0979, 0, 0.4154], ["O", "4i", 0.4003, 0, 0.5577], ["O", "8j", 0.1051, 0.2216, 0.8951]], "relaxed_in": "r²SCAN", "starting_structure": "a calculated one from the Alexandria database"}, "ground_state": {"method": "r²SCAN", "program": "The DFT code, and the DFT code for spin–orbit coupling, in r²SCAN's locally collinear form", "energy_above_hull_meV_per_atom": 55, "band_gap_eV": 0.32, "band_gap_with_spin_orbit_eV": 0.39, "magnetic_order": "antiferromagnetic"}, "notes_on_the_results": {"notes": ["With 1% less and more volume (steps of 0.01 in ln V), and the shape and atoms relaxed, in the same magnetic order, the pressure changes by +1.36 and −1.30 GPa, which is a bulk modulus of 133 GPa. Each 1% of volume changes a by 0.52%, b by 0.21% and c by 0.25%, and the angles too.", "The r²SCAN gap changes by −8 meV when squeezed and by +8 meV when stretched, so dE/d ln V is 0.78 eV and dE/dP is −5.9 meV per GPa.", "The least direct gap changes by −9 meV when squeezed and by +9 meV when stretched, so its dE/d ln V is 0.89 eV and its dE/dP is −6.7 meV per GPa.", "The integral of the spin density's size, which is 0.20 μB per atom, changes by −0.51% when squeezed and by +0.50% when stretched, so d ln m/d ln V is 0.50.", "A slope of under 1 eV in the volume is within the method's error, so even its sign is unsure.", "The remaining notes are on the crystal's structure and ground state.", "In its magnetic order, a distortion strains the crystal by up to 0.6% and shifts atoms by up to 0.02 Å, which is averaged out in the structure that is given.", "Without a U, the gap in r²SCAN of a compound with moments on an open d shell can be several times too narrow.", "The two runs' gaps are 0.39 eV with the coupling and 0.33 eV without it. The gap with the coupling is given as it stands, so its difference from the ground state's own gap includes the change of PAW data. With the coupling, single spins ended up to 77° from their starting order and axis, so its changes include that.", "With spin–orbit coupling, Ir's spin density can point many ways within each atom, and r²SCAN has no unique form for that. The run with it takes the locally collinear form, which follows the spin's direction at each point. The gap and Ir's spin can depend strongly on that choice, and on the code. The projected form, which is the DFT code's default and takes only the spin along one axis, tends to give narrower gaps, and the multicollinear form wider ones. None is known to be the most accurate."]}, "run_times": {"this_property": ["r²SCAN relaxation in a fixed cell, 9 runs (26 atoms, 120 k-points, spin-polarised): from 49 s (1 step) to 1.9 min (6 steps) on 16 vCPUs (AMD EPYC), summing to 14 min.", "r²SCAN single point with band energies, 3 runs (26 atoms, 120 k-points, bands at 86 k-points, spin-polarised): 39 to 44 s each on 16 vCPUs (AMD EPYC), summing to 2.1 min.", "Together these used 4.3 vCPU-hours."]}}